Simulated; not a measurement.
{"formula": "Bi2Te2O5(TeO3)2", "space_group": "P2_1/c", "property": "dielectric response", "method": {"name": "r²SCAN perturbation theory, at 0 K", "program": "dft", "known_error": "In our tests of r²SCAN on salts of Pb or Bi, without spin–orbit coupling, the static permittivity was typically 17% from the measured one and up to 68% (12 crystals), and no electronic permittivity under 10 was compared with a measurement."}, "notes": ["The indices and the reflectance, at normal incidence, hold well below the gap and above the vibrations, and the polarisability is by Clausius and Mossotti's relation. A single permittivity is a mean over directions, and the single index and the reflectance follow from the mean electronic permittivity. The principal indices are listed lowest first, and the birefringence is their spread.", "Tensors have x along a and y in the plane of a and b, and a Born tensor is that of the atom at its site's listed position, with a row for each direction of the field. An element's sites are numbered in the structure's order.", "The listed frequencies are harmonic, at Γ and transverse, with each degenerate set given once. Stability away from Γ wasn't calculated.", "The remaining notes are on the crystal's structure and ground state.", "Without spin–orbit coupling, the gap in r²SCAN of a compound of Pb, Bi or Po can be far wider than the real one, as it is in PbTe and Bi₂Te₃.", "With spin–orbit coupling a gap in r²SCAN is usually too narrow, so it needn't be nearer the real one than the gap without."], "caution": "The crystal's structure or ground state is in some doubt; see the notes after the results.", "structure": {"cell": {"a": 7.019, "b": 8.015, "c": 19.64, "beta": 105.76}, "sites": [["Bi", "4e", 0.143, 0.1183, 0.0778], ["Bi", "4e", 0.347, 0.6106, 0.915], ["Te", "4e", 0.0351, 0.1643, 0.2542], ["Te", "4e", 0.1827, 0.6431, 0.0722], ["Te", "4e", 0.3395, 0.1197, 0.926], ["Te", "4e", 0.4874, 0.0846, 0.7424], ["O", "4e", 0.0571, 0.6762, 0.9702], ["O", "4e", 0.0637, 0.6466, 0.3444], ["O", "4e", 0.0991, 0.0717, 0.958], ["O", "4e", 0.2062, 0.5226, 0.7666], ["O", "4e", 0.2077, 0.154, 0.7493], ["O", "4e", 0.2439, 0.169, 0.3925], ["O", "4e", 0.321, 0.6544, 0.5836], ["O", "4e", 0.3673, 0.519, 0.0373], ["O", "4e", 0.3856, 0.6033, 0.1885], ["O", "4e", 0.4616, 0.1724, 0.0218], ["O", "4e", 0.4765, 0.224, 0.6649]], "relaxed_in": "r²SCAN", "starting_structure": "a measured one from the Crystallography Open Database"}, "values": {"static_permittivity": 26.9, "electronic_permittivity": 5.01, "ionic_permittivity": 21.9, "refractive_index": 2.24, "principal_refractive_indices": [2.19, 2.259, 2.267], "birefringence": 0.078, "reflectance_below_the_gap": 0.146, "electronic_polarisability_Å3_per_formula_unit": 36.3, "static_permittivity_tensor": [[29.8, 0, -1.2], [0, 26.0, 0], [-1.2, 0, 24.9]], "electronic_permittivity_tensor": [[5.05, 0, 0.15], [0, 5.1, 0], [0.15, 0, 4.88]], "born_charges_e": [{"site": "Bi1", "mean": 4.63, "tensor": [[4.68, -0.65, 0.06], [-0.28, 4.89, 0.29], [-0.3, 0.12, 4.32]]}, {"site": "Bi2", "mean": 4.86, "tensor": [[4.77, 0.2, -0.19], [-0.21, 5.11, 0.54], [-0.37, -0.06, 4.72]]}, {"site": "Te1", "mean": 4.1, "tensor": [[2.87, 0.2, 1.07], [0.12, 4.5, -0.16], [1.0, -0.6, 4.93]]}, {"site": "Te2", "mean": 4.13, "tensor": [[3.45, -0.27, 0.97], [-0.17, 3.82, -0.5], [0.71, -0.03, 5.11]]}, {"site": "Te3", "mean": 4.27, "tensor": [[5.52, 0.27, -0.44], [0.5, 3.69, -0.97], [0.06, -0.96, 3.59]]}, {"site": "Te4", "mean": 4.39, "tensor": [[5.48, -0.28, -0.45], [-1.51, 4.45, 0.75], [-0.21, 0.43, 3.23]]}, {"site": "O1", "mean": -2.57, "tensor": [[-2.44, 0.84, -1.0], [0.9, -2.19, 0.81], [-0.09, 0.62, -3.07]]}, {"site": "O2", "mean": -2.37, "tensor": [[-1.76, -0.12, -0.77], [-0.29, -1.38, 0.18], [0.71, 0.13, -3.97]]}, {"site": "O3", "mean": -2.69, "tensor": [[-3.78, -0.54, 0.79], [-1.5, -2.03, -0.17], [0.2, -0.37, -2.25]]}, {"site": "O4", "mean": -2.49, "tensor": [[-3.12, -0.76, -0.09], [-1.65, -2.64, -0.13], [-0.84, -0.85, -1.71]]}, {"site": "O5", "mean": -2.47, "tensor": [[-3.5, 1.01, 0.13], [2.1, -2.61, -0.19], [0.32, 0.05, -1.29]]}, {"site": "O6", "mean": -2.27, "tensor": [[-1.26, 0.22, 0], [-0.28, -3.58, -0.37], [-0.6, -0.84, -1.96]]}, {"site": "O7", "mean": -2.35, "tensor": [[-2.78, 0.02, -0.03], [0.64, -3.15, 0.05], [-0.22, 0.19, -1.12]]}, {"site": "O8", "mean": -2.33, "tensor": [[-2.86, 0.95, 0.3], [1.61, -2.03, -0.02], [0.08, 0.3, -2.08]]}, {"site": "O9", "mean": -2.29, "tensor": [[-1.4, 0.34, -0.53], [0.44, -2.59, 1.28], [-0.68, 0.31, -2.9]]}, {"site": "O10", "mean": -2.36, "tensor": [[-1.96, -0.33, -0.49], [-0.41, -2.38, -0.52], [-0.33, -0.55, -2.75]]}, {"site": "O11", "mean": -2.19, "tensor": [[-1.89, 0.27, 0.67], [0.45, -1.87, 0.71], [0.56, 0.28, -2.79]]}], "infrared_active_frequencies_cm-1": [21, 24, 34, 46, 51, 56, 58, 65, 66, 70, 72, 72, 81, 84, 90, 96, 101, 103, 104, 107, 112, 117, 117, 123, 125, 129, 131, 133, 135, 140, 144, 146, 148, 157, 163, 168, 174, 176, 186, 193, 198, 199, 209, 211, 213, 218, 228, 230, 234, 239, 251, 253, 265, 272, 277, 282, 283, 287, 297, 307, 309, 313, 318, 321, 323, 338, 342, 358, 364, 365, 372, 372, 381, 442, 456, 460, 464, 512, 513, 545, 569, 585, 621, 633, 639, 642, 652, 657, 661, 682, 696, 709, 721, 727, 729, 733, 740, 747, 759], "permittivity_that_each_adds": [1.23, 0.14, 1.42, 0.1, 1.28, 1.49, 0.19, 0.06, 0.68, 0.0, 0.31, 0.0, 0.36, 0.0, 2.2, 0.08, 0.7, 0.27, 0.05, 0.26, 0.37, 1.3, 0.82, 0.04, 0.24, 0.08, 0.52, 0.22, 0.06, 0.54, 0.05, 0.01, 0.08, 0.0, 0.06, 0.02, 0.28, 0.03, 0.0, 0.12, 0.04, 0.03, 0.12, 0.08, 0.05, 0.23, 0.11, 0.01, 0.08, 0.05, 1.16, 0.23, 0.1, 0.08, 0.44, 0.21, 0.0, 0.04, 0.13, 0.04, 0.14, 0.11, 0.04, 0.05, 0.61, 0.1, 0.01, 0.0, 0.03, 0.0, 0.05, 0.02, 0.01, 0.15, 0.04, 0.01, 0.06, 0.26, 0.05, 0.24, 0.38, 0.02, 0.09, 0.04, 0.16, 0.01, 0.01, 0.02, 0.01, 0.03, 0.11, 0.04, 0.02, 0.0, 0.0, 0.0, 0.04, 0.0, 0.01], "other_optical_frequencies_cm-1": [38, 39, 45, 51, 55, 61, 62, 66, 66, 68, 70, 73, 76, 79, 85, 86, 87, 93, 95, 95, 103, 107, 117, 118, 122, 124, 130, 135, 140, 141, 143, 149, 150, 155, 160, 163, 170, 175, 176, 180, 182, 184, 192, 205, 209, 211, 218, 220, 221, 224, 238, 246, 246, 260, 265, 270, 279, 279, 293, 294, 295, 297, 305, 311, 325, 334, 342, 343, 356, 358, 361, 366, 371, 373, 374, 391, 419, 420, 448, 448, 535, 535, 546, 596, 599, 622, 622, 623, 635, 641, 650, 669, 672, 677, 723, 728, 731, 742, 743, 755, 758, 770], "highest_polar_longitudinal_frequency_cm-1": 771}, "measured": ["Measured on Bi2Te4O11 (chekhovichite, P21): refractive index 2.45 (at 589 nm, least principal value).", "Measured on Bi2Te4O11 (chekhovichite, P21): refractive index 2.5 (at 589 nm, middle principal value).", "Measured on Bi2Te4O11 (chekhovichite, P21): refractive index 2.65 (at 589 nm, greatest principal value)."], "ground_state": {"method": "r²SCAN", "program": "dft", "energy_above_hull_meV_per_atom": 0, "magnetic_order": "none"}, "notes_on_the_results": {"notes": ["Of the 21.9 that the ions add to the mean permittivity, 2.20 comes from the vibration at 90 cm⁻¹ (kinetic energy 44% Te, 36% O and 20% Bi). The lowest vibration that adds 0.1 or more is at 21 cm⁻¹ (54% Bi, 30% Te and 16% O), and adds 1.23. The polar vibrations' mean frequency, weighted by what each adds and taken over inverse squares, is 59 cm⁻¹.", "The lowest optical vibration's kinetic energy is 54% Bi, 30% Te and 16% O, and the highest one's 91% O.", "The structure's symmetry forbids piezoelectricity.", "The remaining notes are on the crystal's structure and ground state.", "The ground state's band edges weren't searched for again with spin–orbit coupling, so its gap with that may be too wide."]}, "run_times": {"this_property": ["r²SCAN DFPT Γ-point phonons, permittivity and Born charges with their ground state (68 atoms, 12 k-points, further k-points of its own for the field's response): 11 min on 16 vCPUs (AMD EPYC).", "r²SCAN DFPT Γ-point phonons with their ground state (68 atoms, 40 k-points): 42 min on 16 vCPUs (AMD EPYC).", "Together these used 14 vCPU-hours."]}}